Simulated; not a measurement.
{"material": "amorphous SiO₂/largely crystalline HfO₂ with an oxide layer of 75% Ge and 25% Ti", "family": "dipole layers between amorphous silica and largely crystalline hafnia", "design": {"dopant": "Ge", "codopant": "Ti", "share": 25}, "added_cations_1e14_per_cm2": {"Ge": 5.44, "Ti": 1.81}, "method": "Learned potentials made this structure. NEP89 quenched the two films, and PET-MAD relaxed them, and then, with every mass set to 25 u, melted the middle of the stack at 5000 K, held it at 3200 K for 4.5 ps, cooled it to 1400 K in 9 ps and then to 100 K, and relaxed it. r²SCAN at 500 eV (PAW, Γ point, dipole correction) then relaxed it for up to 12 steps, towards 0.12 eV/Å. Atoms tagged 0 stayed where the potentials put them, and those tagged 2 moved as one body. The undoped stacks' and crystalline oxides' values were calculated beforehand in the DFT code, with the same PAW files. A threshold shift is the vacuum step of a blank, which is the same stack with a layer of HfO₂, less this stack's.", "check_against_measurements": "This method missed its check: for six elements, differences between mean shifts were 0.32 V off, where 0.25 was allowed and predicting no change gives 0.44. That supports a large change's direction, and not its size. The other quantities are unchecked. No measured shift was compared for Ge. Measured with Ti alone, in other stacks: about +0.25 V for 1 nm of its oxide (Maeng et al., Applied Physics Letters 96, 082905, 2010).", "limits": "There is no silicon channel, gate metal or fixed charge, and the layer was put at the interface by hand. The potentials have no explicit long-range electrostatics. PET-MAD's energies favour large dipoles more than r²SCAN's do, so it probably exaggerates differences between layers. The slab's free faces can set its gap. The melt's height is fixed by an assumed volume for each oxide, which the added thickness mostly repeats.", "note": "This is one small glass. Its step scatters from glass to glass by 0.6 to 1.2 V, depending on the layer, so only the mean of many is a prediction. A state's shares are as the DFT code divides it among the atoms, and another division would give other shares.", "zero_of_the_shifts": "The blank only adds HfO₂ to HfO₂, which should shift nothing, yet its vacuum step lies 0.26 ± 0.05 V from that of the stack with no layer, for an unknown cause. So the zero of these shifts is unsure by about that much, and those from the blank were mostly more negative than the measured ones. This layer's mean shift is negative from the blank and positive from the stack with no layer, so the calculation doesn't show which way it moves a threshold.", "threshold_shift_of_all_cells_V": {"mean": -0.03, "standard_error": 0.064, "cells": 124, "mean_from_the_stack_with_no_layer": 0.237}, "r2SCAN": {"vacuum_step_hafnia_less_silica_eV": -1.492, "slab_gap_eV": 3.112, "highest_filled_state_shares": {"O": 0.94, "Si": 0.0, "Hf": 0.05, "Ge": 0.0, "Ti": 0.0}, "lowest_empty_state_shares": {"O": 0.21, "Si": 0.0, "Hf": 0.03, "Ge": 0.0, "Ti": 0.76}, "threshold_shift_V": -0.057, "largest_force_left_eV_per_angstrom": 0.116, "dopants": {"Ge": {"effective_coordination_number": 3.98, "oxygen_bond_angstrom": 1.747, "share_of_its_oxygens_on_Si": 0.25, "share_of_its_oxygens_on_Hf": 0.55}, "Ti": {"effective_coordination_number": 4.17, "oxygen_bond_angstrom": 1.875, "share_of_its_oxygens_on_Si": 0.25, "share_of_its_oxygens_on_Hf": 0.75}}, "Si_O_Si_bridges": 43, "oxygens_on_one_Si": 10, "O_O_bonds": 0}, "structure_from_the_learned_potentials": {"cell_angstrom": [10.5, 10.5, 29.0], "elements": "O O Si O O O O O O O Si O O O Si Si O O Si Si O O Si Si O O Si O Si Si O Si Si Si Si Si O Si Si O Si O Si O O O O O Si O O O O O O Si O O O O O O O Si O O Si O O O O O Hf O O Hf O O O O O Hf Hf Hf O Hf O O O O Hf O O O Hf O O Hf Hf O O O O O O O Hf O O O Hf Hf Hf O O O O O O O O Hf O O O Hf Hf Hf O Hf O Hf O O Hf O O O O Hf Hf Hf O O O O O O O O O O Ge Ge O O Ge O O Ti Ge Ge O O Ge Ti O O", "tags": "010111010010110100001001011111000111000000000101000011110111110111111000211212212211112222212211112211211212211121122121221121121222211211221221111111111111111111111111", "positions_angstrom": [[8.918, 8.432, 8.282], [3.439, 10.137, 12.284], [9.775, 1.052, 7.049], [7.678, 9.881, 9.998], [9.862, 8.468, 10.689], [5.447, 0.5, 10.901], [4.837, 8.443, 7.88], [0.04, 5.686, 9.976], [6.283, 1.078, 8.496], [0.777, 1.049, 6.461], [6.017, 7.11, 11.044], [5.702, 6.305, 5.452], [10.399, 1.322, 11.201], [5.004, 6.589, 9.877], [7.134, 6.383, 6.324], [2.213, 9.893, 13.28], [3.78, 4.45, 5.197], [2.109, 9.531, 5.337], [1.842, 8.138, 6.178], [5.511, 2.351, 7.851], [10.141, 6.98, 12.866], [2.535, 3.349, 7.151], [4.111, 5.93, 5.848], [9.701, 4.326, 10.01], [6.579, 3.515, 7.628], [5.45, 6.188, 17.422], [0.459, 1.695, 9.714], [6.06, 5.999, 12.192], [0.456, 7.851, 11.697], [8.499, 8.503, 9.834], [4.159, 5.885, 7.472], [8.142, 3.76, 7.35], [2.794, 3.078, 8.72], [2.383, 1.91, 14.456], [1.611, 5.527, 10.477], [2.306, 4.882, 13.398], [8.94, 2.442, 6.749], [2.239, 0.499, 6.035], [9.228, 8.556, 6.692], [8.087, 7.658, 5.922], [5.133, 6.892, 8.315], [8.111, 5.044, 6.325], [3.501, 2.99, 5.886], [4.367, 2.756, 8.92], [4.866, 2.257, 6.376], [0.309, 3.271, 9.558], [2.849, 6.98, 5.529], [7.615, 1.844, 10.821], [3.508, 9.333, 8.21], [3.264, 0.193, 7.316], [6.653, 6.576, 7.867], [2.259, 8.384, 7.747], [7.505, 7.349, 10.43], [3.768, 5.573, 13.447], [1.735, 7.12, 10.919], [4.44, 9.767, 11.124], [0.204, 7.961, 6.235], [2.504, 4.567, 9.488], [6.547, 1.44, 14.935], [5.616, 3.647, 13.287], [5.349, 8.494, 11.546], [4.537, 3.561, 15.757], [8.663, 4.085, 8.861], [6.783, 0.706, 10.026], [3.54, 9.58, 9.784], [1.25, 5.606, 14.419], [5.378, 5.276, 13.47], [2.052, 1.714, 9.337], [1.688, 4.808, 11.916], [9.102, 10.183, 6.44], [2.8, 1.732, 5.104], [9.939, 0.973, 8.669], [10.449, 7.922, 23.469], [0.002, 5.785, 17.128], [8.474, 2.656, 19.596], [6.948, 2.675, 23.472], [1.809, 2.474, 19.89], [1.701, 3.968, 23.844], [3.448, 1.199, 22.082], [4.72, 0.165, 20.248], [10.447, 9.174, 21.886], [3.448, 2.673, 23.47], [1.562, 1.578, 17.793], [0.048, 9.514, 19.414], [3.662, 1.844, 18.065], [7.178, 6.201, 16.4], [8.699, 1.529, 23.896], [3.448, 6.45, 22.084], [6.95, 6.449, 22.084], [8.697, 9.218, 23.844], [8.699, 5.337, 22.371], [10.37, 1.156, 18.939], [10.449, 6.452, 22.08], [1.697, 1.527, 23.894], [2.222, 8.724, 16.424], [9.156, 9.628, 17.67], [1.855, 10.176, 20.179], [10.486, 3.255, 19.879], [3.449, 7.923, 23.471], [5.198, 1.527, 23.895], [0.702, 5.172, 19.7], [8.876, 10.31, 14.906], [10.448, 1.201, 22.083], [2.562, 6.82, 16.557], [3.611, 9.283, 17.75], [5.199, 6.777, 23.896], [9.48, 6.438, 18.941], [6.948, 9.173, 21.887], [10.448, 3.924, 21.889], [9.14, 8.031, 20.054], [7.332, 8.883, 19.535], [8.354, 1.077, 18.349], [6.95, 7.922, 23.471], [0.24, 8.206, 15.538], [8.776, 2.186, 16.477], [5.194, 3.968, 23.844], [8.695, 3.969, 23.846], [2.392, 3.339, 13.767], [6.949, 1.2, 22.084], [5.481, 5.385, 20.179], [8.701, 6.777, 23.896], [5.198, 0.087, 22.371], [8.664, 10.429, 20.18], [6.161, 3.308, 17.913], [3.448, 3.923, 21.886], [3.786, 1.98, 20.137], [6.913, 3.95, 19.7], [1.697, 0.088, 22.369], [0.342, 3.343, 17.793], [5.198, 5.338, 22.372], [5.198, 9.217, 23.844], [8.697, 0.088, 22.371], [6.948, 3.922, 21.888], [1.16, 10.171, 17.432], [3.579, 9.101, 19.656], [1.696, 9.218, 23.842], [3.233, 6.966, 19.335], [8.604, 5.168, 20.263], [3.449, 9.172, 21.887], [10.449, 2.673, 23.472], [1.927, 5.885, 18.114], [1.698, 5.338, 22.372], [1.697, 6.777, 23.896], [0.755, 7.721, 18.666], [7.732, 7.322, 18.148], [9.008, 5.1, 15.153], [5.459, 8.08, 19.719], [8.93, 2.216, 13.539], [5.46, 2.758, 20.322], [3.38, 4.464, 18.228], [9.154, 3.952, 11.482], [8.205, 4.831, 17.704], [4.918, 6.532, 19.011], [8.998, 2.235, 11.81], [6.804, 10.419, 18.393], [1.524, 0.821, 13.642], [9.236, 9.025, 16.019], [3.927, 1.369, 14.374], [8.27, 7.652, 15.503], [9.557, 4.194, 16.684], [5.228, 2.496, 14.536], [4.491, 3.358, 17.467], [1.777, 2.068, 15.924], [2.757, 9.206, 14.624], [8.282, 1.437, 14.941], [10.219, 6.523, 14.611], [6.117, 5.796, 14.796], [1.078, 9.063, 12.525]]}, "structure_after_r2SCAN": {"cell_angstrom": [10.5, 10.5, 29.0], "elements": "O O Si O O O O O O O Si O O O Si Si O O Si Si O O Si Si O O Si O Si Si O Si Si Si Si Si O Si Si O Si O Si O O O O O Si O O O O O O Si O O O O O O O Si O O Si O O O O O Hf O O Hf O O O O O Hf Hf Hf O Hf O O O O Hf O O O Hf O O Hf Hf O O O O O O O Hf O O O Hf Hf Hf O O O O O O O O Hf O O O Hf Hf Hf O Hf O Hf O O Hf O O O O Hf Hf Hf O O O O O O O O O O Ge Ge O O Ge O O Ti Ge Ge O O Ge Ti O O", "tags": "010111010010110100001001011111000111000000000101000011110111110111111000211212212211112222212211112211211212211121122121221121121222211211221221111111111111111111111111", "positions_angstrom": [[8.918, 8.432, 8.282], [3.438, 10.123, 12.241], [9.775, 1.052, 7.049], [7.723, 9.899, 9.999], [9.886, 8.458, 10.704], [5.48, 0.476, 10.903], [4.837, 8.443, 7.88], [0.059, 5.643, 10.043], [6.283, 1.078, 8.496], [0.777, 1.049, 6.461], [6.042, 7.098, 11.042], [5.702, 6.305, 5.452], [10.444, 1.277, 11.192], [5.024, 6.573, 9.878], [7.134, 6.383, 6.324], [2.286, 9.809, 13.295], [3.78, 4.45, 5.197], [2.109, 9.531, 5.337], [1.842, 8.138, 6.178], [5.511, 2.351, 7.851], [10.22, 6.879, 12.831], [2.535, 3.349, 7.151], [4.111, 5.93, 5.848], [9.703, 4.294, 10.022], [6.579, 3.515, 7.628], [5.74, 6.017, 17.436], [0.478, 1.673, 9.704], [6.144, 5.992, 12.193], [0.491, 7.816, 11.69], [8.524, 8.511, 9.839], [4.159, 5.885, 7.472], [8.142, 3.76, 7.35], [2.794, 3.078, 8.72], [2.565, 1.831, 14.437], [1.651, 5.514, 10.487], [2.465, 4.821, 13.408], [8.94, 2.442, 6.749], [2.239, 0.499, 6.035], [9.228, 8.556, 6.692], [8.087, 7.658, 5.922], [5.133, 6.892, 8.315], [8.111, 5.044, 6.325], [3.501, 2.99, 5.886], [4.367, 2.756, 8.92], [4.866, 2.257, 6.376], [0.309, 3.246, 9.556], [2.849, 6.98, 5.529], [7.636, 1.849, 10.818], [3.508, 9.333, 8.21], [3.264, 0.193, 7.316], [6.653, 6.576, 7.867], [2.259, 8.384, 7.747], [7.52, 7.365, 10.418], [3.951, 5.44, 13.521], [1.764, 7.118, 10.878], [4.464, 9.75, 11.111], [0.204, 7.961, 6.235], [2.5, 4.563, 9.461], [6.709, 1.343, 14.974], [5.838, 3.581, 13.265], [5.352, 8.468, 11.547], [4.739, 3.419, 15.754], [8.663, 4.085, 8.861], [6.805, 0.708, 10.021], [3.554, 9.579, 9.778], [1.429, 5.59, 14.406], [5.569, 5.2, 13.483], [2.065, 1.704, 9.324], [1.874, 4.814, 11.915], [9.102, 10.183, 6.44], [2.8, 1.732, 5.104], [9.939, 0.973, 8.669], [10.798, 7.684, 23.467], [0.293, 5.597, 17.136], [8.771, 2.434, 19.603], [7.298, 2.436, 23.47], [2.129, 2.296, 19.883], [2.051, 3.729, 23.842], [3.798, 0.96, 22.08], [5.058, -0.048, 20.238], [10.796, 8.935, 21.884], [3.798, 2.434, 23.468], [1.875, 1.397, 17.813], [0.376, 9.318, 19.416], [3.98, 1.653, 18.073], [7.449, 6.007, 16.411], [9.048, 1.29, 23.894], [3.798, 6.211, 22.082], [7.299, 6.21, 22.082], [9.046, 8.979, 23.842], [9.048, 5.098, 22.369], [10.688, 0.963, 18.957], [10.799, 6.213, 22.078], [2.047, 1.288, 23.892], [2.51, 8.555, 16.395], [9.488, 9.446, 17.665], [2.197, 9.973, 20.174], [10.788, 3.055, 19.872], [3.798, 7.684, 23.469], [5.548, 1.288, 23.893], [1.01, 4.974, 19.684], [8.969, 10.123, 14.923], [10.798, 0.962, 22.081], [2.835, 6.654, 16.546], [3.928, 9.064, 17.72], [5.549, 6.538, 23.894], [9.796, 6.243, 18.954], [7.297, 8.934, 21.885], [10.797, 3.685, 21.887], [9.452, 7.821, 20.062], [7.646, 8.678, 19.527], [8.676, 0.875, 18.344], [7.299, 7.683, 23.469], [0.496, 8.084, 15.52], [9.033, 1.994, 16.462], [5.544, 3.729, 23.842], [9.045, 3.73, 23.844], [2.418, 3.271, 13.777], [7.298, 0.961, 22.082], [5.812, 5.183, 20.186], [9.05, 6.538, 23.894], [5.548, -0.152, 22.369], [8.99, 10.212, 20.171], [6.441, 3.172, 17.893], [3.798, 3.684, 21.884], [4.109, 1.77, 20.146], [7.235, 3.737, 19.683], [2.047, -0.151, 22.366], [0.603, 3.137, 17.787], [5.548, 5.099, 22.369], [5.547, 8.978, 23.842], [9.047, -0.15, 22.369], [7.298, 3.683, 21.886], [1.492, 9.988, 17.459], [3.912, 8.908, 19.625], [2.046, 8.979, 23.84], [3.54, 6.773, 19.348], [8.945, 4.936, 20.26], [3.798, 8.933, 21.884], [10.798, 2.434, 23.47], [2.237, 5.712, 18.111], [2.047, 5.099, 22.369], [2.047, 6.538, 23.894], [1.068, 7.526, 18.677], [8.048, 7.137, 18.134], [9.255, 4.934, 15.154], [5.78, 7.876, 19.734], [9.035, 2.069, 13.528], [5.781, 2.554, 20.313], [3.677, 4.29, 18.235], [9.191, 3.895, 11.502], [8.492, 4.637, 17.699], [5.22, 6.33, 19.034], [9.04, 2.173, 11.802], [7.131, 10.212, 18.376], [1.626, 0.73, 13.728], [9.489, 8.87, 16.011], [4.107, 1.336, 14.204], [8.579, 7.449, 15.504], [9.855, 4.033, 16.672], [5.427, 2.414, 14.49], [4.77, 3.178, 17.459], [2.113, 1.938, 15.968], [2.939, 9.093, 14.578], [8.444, 1.279, 14.949], [10.358, 6.43, 14.576], [6.364, 5.679, 14.792], [1.115, 8.991, 12.577]]}, "run_times": ["melt and quench of 2 cells with the learned potential PET-MAD, 64 runs (168 atoms): 2,478 to 6,967 s each on 4 vCPUs (AMD EPYC, Intel Xeon).", "r²SCAN relaxation, 127 runs (168 atoms): 91 to 1,007 s each on 16 vCPUs (AMD EPYC, Intel Xeon).", "HSE06 single point, 4 runs (168 atoms): 656 to 1,028 s each on 16 vCPUs (AMD EPYC, Intel Xeon)."]}